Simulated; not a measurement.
{"formula": "Zn2NBr", "space_group": "Pna2_1", "property": "effective masses", "method": {"name": "r²SCAN without spin–orbit coupling or phonons, as the bare bands' conductivity masses, averaged over each edge's carriers at 300 K", "program": "The DFT code and BoltzTraP2 26.3.1", "known_error": "In our tests against HSE06 with spin–orbit coupling, r²SCAN's mean masses were 8% off for the electrons of 12 semiconductors and 13% off for the holes of nine, which were mostly too light."}, "notes": ["A carrier's mass is the harmonic mean over directions.", "The distance to the next band is the least at one k-point, among the states within 0.1 eV of the edge.", "The remaining notes are on the crystal's structure and ground state.", "The gap in r²SCAN is typically 20 to 30% too narrow, by our tests."], "values": {"electron_mass_mₑ": 0.24, "electron_masses_by_direction_mₑ": {"along b": 0.24, "along c": 0.24, "along a": 0.26}, "electron_density_of_states_mass_mₑ": 0.24, "effective_density_of_conduction_states_at_300_K_per_cm3": 2.9e+18, "conduction_bottom_at": "Γ", "distance_to_the_next_conduction_band_eV": 1.6, "hole_mass_mₑ": 1.4, "hole_masses_by_direction_mₑ": {"along a": 0.72, "along b": 1.4, "along c": 30}, "hole_density_of_states_mass_mₑ": 3.8, "effective_density_of_valence_states_at_300_K_per_cm3": 1.8e+20, "valence_top_at": "Γ", "distance_to_the_next_valence_band_eV": 0.0}, "structure": {"cell": {"a": 6.207, "b": 7.639, "c": 6.087}, "sites": [["Zn", "4a", 0.0076, 0.0118, 0], ["Zn", "4a", 0.1252, 0.6789, 0.2236], ["N", "4a", 0.0726, 0.1275, 0.7384], ["Br", "4a", 0.0845, 0.6156, 0.7423]], "relaxed_in": "r²SCAN", "starting_structure": "a calculated one from the Materials Project"}, "ground_state": {"method": "r²SCAN", "program": "dft", "energy_above_hull_meV_per_atom": 0, "magnetic_order": "none"}, "run_times": {"this_property": ["r²SCAN single point with band energies, 6 runs (16 atoms, 36 k-points): from 16 s (bands at 45 k-points) to 28 s (bands at 320 k-points) on 16 vCPUs (AMD EPYC), summing to 2.1 min.", "BoltzTraP2, band interpolation and Boltzmann transport (16 atoms, 5 bands, 694 irreducible k-points): 14 s on 4 vCPUs (AMD EPYC).", "Together these used 35 vCPU-minutes."]}}